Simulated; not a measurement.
{"formula": "BaRh4As12", "space_group": "Im-3", "property": "Bader charges", "method": {"name": "r²SCAN, with Bader's analysis of the density", "program": "our DFT code", "known_error": "In our tests on over 100 crystals, our DFT code's and VASP's mean charges of an element differed by 0.01 e in the median, and by about 0.3 e at most, in perchlorates, where our DFT code's match a calculation with all the electrons."}, "notes": ["A Bader charge is not an oxidation state: in a salt it's usually smaller, and in an alloy it also counts how the atoms share the space.", "Our own script averages the atoms' charges, and gives any maximum of the density on a bond between two like atoms of a non-metal or metalloid to those atoms.", "Electrons between the atoms, as in an electride, count as an atom's unless the density has a maximum there."], "values": {"mean_charges_e": {"Ba": 1.32, "Rh": -0.18, "As": -0.05}, "mean_basin_volumes_Å3": {"Ba": 22.9, "Rh": 17.1, "As": 19.2}}, "structure": {"cell": {"a": 8.627}, "sites": [["Ba", "2a", 0, 0, 0], ["Rh", "8c", 0.25, 0.25, 0.25], ["As", "24g", 0, 0.1495, 0.3536]], "relaxed_in": "r²SCAN", "starting_structure": "a calculated one from the Alexandria database"}, "ground_state": {"method": "r²SCAN", "program": "our DFT code", "energy_above_hull_meV_per_atom": 39, "magnetic_order": "none"}, "run_times": {"this_property": ["Our DFT code, r²SCAN single point with Bader charges (17 atoms, 256 k-points): 25 s on 4 vCPUs (AMD EPYC)."]}}